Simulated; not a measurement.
{"formula": "ZnInGaO4", "space_group": "R3m", "property": "point defect", "of": {"defect": "Fe on Ga's site"}, "method": {"name": "HSE06 supercell at one k-point, with the atoms relaxed from where r²SCAN left them after a search in PBEsol, and corrected for its size, with r²SCAN's changes of energy in a larger supercell of 175 atoms", "program": "VASP 6.6.1, with our DFT code for the band gap and the permittivities, and pydefect 0.10.1 for the correction", "known_error": "Twelve levels of V to Ni in five semiconductors, none an oxide or halide, lay 0.2 eV too near the valence band on average and up to 0.75; those tests had no larger supercell and no relaxation in the hybrid. This method failed a later check on 3d metals on a host atom's site, though it would have passed without the cases in Ge. It missed 10 of 29 measured levels, and we allowed at most a fifth. With each missed one put at a band edge, it was off by 22% of the gap on average, and a guess of mid-gap by 22%. That leaves out 16 more, which it hadn't settled or hadn't been run for. Of the 14 in hosts other than Ge it missed 1, and was off by 9%, against that guess's 22%."}, "notes": ["Charges from +1 to −3 were calculated, in a supercell of 63 atoms whose images lie 9.9 Å apart. There, at one mean-value k-point, away from Γ, VASP relaxed 30 defect structures with PBEsol, and then, with r²SCAN, the best at each charge that the defect held. A relaxation stops, often at its first step in the second functional, once it is predicted to gain under 4 meV more in the first or 8 meV in the second, and that gain is counted. One that runs out of steps may have up to 50 meV left. The size correction (after Kumagai and Oba) uses a static permittivity of 9.4 to 13.0 by axis.", "Where Fe has a partly filled d or f shell, its levels are less sure, since its starting structures and spins come from semilocal functionals, and a hybrid too can misplace such a shell.", "Only the nearest neighbours are listed, so longer bonds may be left out.", "The remaining notes are on the crystal's structure and ground state.", "The gap of an oxide of Zn, Cd, In or tetravalent Sn in r²SCAN is often half the real one."], "caution": "Some of these results are doubtful; see the notes after them.", "structure": {"cell": {"a": 3.311, "c": 25.764}, "sites": [["Zn", "3a", 0, 0, 0], ["In", "3a", 0, 0, 0.2157], ["Ga", "3a", 0, 0, 0.4316], ["O", "3a", 0, 0, 0.0977], ["O", "3a", 0, 0, 0.3553], ["O", "3a", 0, 0, 0.5074], ["O", "3a", 0, 0, 0.9235]], "relaxed_in": "r²SCAN", "starting_structure": "a calculated one from the Materials Project"}, "values": {"host_band_gap_eV": 3.03, "stable_charges": [1, 0], "transition_levels": [{"charges": "+1/0", "above_valence_band_eV": 0.64, "below_conduction_band_eV": 2.39}], "capture_of_a_carrier": {"charge_before": 1, "captures": "electron", "zero_phonon_line_eV": 2.39, "relaxation_energy_eV": 0.97, "mean_phonon_energy_meV": 82, "huang_rhys_factor": 11.7, "classical_barrier_to_nonradiative_capture_eV": 0.53, "emission_peak_if_radiative_eV": 1.43, "emission_width_at_300_K_eV": 0.69}}, "ground_state": {"method": "r²SCAN", "program": "our DFT code", "energy_above_hull_meV_per_atom": 22, "magnetic_order": "none"}, "notes_on_the_results": {"notes": ["VASP then relaxed the perfect cell and three of the defect's structures in HSE06, on the same lattice. The perfect cell's atoms moved by up to 0.02 Å, which gained 0.02 eV, and the defect's structures were given the same moves beforehand. The valence-band top is the perfect cell's highest level, moved by r²SCAN's step from its k-point to the true top. The gap of 3.03 eV is HSE06's by our DFT code on r²SCAN's structure, plus the 0.02 eV by which relaxing widened it at the cell's k-point.", "With r²SCAN, VASP also relaxed the states that are stable or nearly so in a larger supercell, of 175 atoms whose images lie 12.8 Å apart, and corrected them likewise. That changed their energies by +0.01 eV at +1 and 0.00 eV at 0. HSE06 wasn't run in that cell, and its energies at those charges are given the same changes.", "As the Fermi level rises through the gap, the defect's charge goes from +1 to 0. (+1/0) lies 0.64 eV above the valence-band top and 2.39 eV below the conduction-band bottom. No negative state was found to be stable in the gap (though the crossing (0/−1) lies only 0.37 eV inside the conduction band).", "Counting from the valence-band top, the study from r²SCAN's energies, in HSE06's gap of 3.01 eV on r²SCAN's structure, has (+1/0) at 1.36 eV.", "At a charge of 0, with five unpaired electrons and 87% of the atoms' spin on one Fe, it has 5 O at 1.93 to 2.00 Å, where Ga had 5 O at 1.91 to 1.97 Å. At a charge of +1, with four unpaired electrons and 88% of the atoms' spin on one Fe, it has 5 O at 1.85 to 1.88 Å, where Ga had 5 O at 1.91 to 1.97 Å.", "The defect's own relaxation in HSE06 gained 0.01 eV at +1, 0.01 eV at 0 and 0.13 eV at −1.", "At a charge of +1 the defect can capture an electron from the conduction-band bottom, which frees 2.39 eV. The atoms then move, by 1.2 amu^½ Å in mass-weighted distance, and give 0.97 eV to phonons, so the emission peaks at 1.43 eV. Of that relaxation, 0.32 eV is the correction for the cell's size, mostly for the ions' polarisation beyond it. The motion and its forces are only those within the cell. By the forces that set off that motion, the phonons' mean energy is 82 meV, and so the Huang–Rhys factor is 12. That makes the band 0.66 eV wide at half its height in the cold, and 0.69 eV at 300 K. The two states' parabolas cross 0.53 eV up, which is the classical barrier to capture without light. Any error in HSE06's gap passes into these energies. Stiff modes rule the phonons' mean energy, so the Huang–Rhys factor is a lower bound. This isn't the light of a transition within Fe's own d or f shells, which wasn't calculated. In our one test, HSE06 put the emission of C in GaN 0.6 eV too low.", "HSE06 often makes so wide a gap too narrow, by a few tenths of an eV or, in the widest, by over 2 eV, so levels may lie further from one edge or both than is given, and one just inside the true gap may be missed.", "The functionals r²SCAN and HSE06 agree that this defect can turn positive (a donor level), and that it is stable at a charge of +1 and 0. A level counts here however deep it is, and needn't dope the crystal. The one level that can be compared is (+1/0): r²SCAN and HSE06 put it 45% and 21% of the way up their gaps, and differ by 24% of the gap. These results aren't independent: the hybrid starts from r²SCAN's structures and spins and tries no other charge, and r²SCAN takes HSE06's band edges. The defect wasn't calculated in DD-RSH-CAM.", "Across a series of dopants on Ga's site in this crystal, r²SCAN and HSE06 agree on the trend of the levels that both give as values. Among 9 dopants, 36 pairs of those levels have the same charges and lie at least 5% of the gap apart in some functional, and both put 36 of these pairs in the same order. That leaves out any level that one of them doesn't settle, on which they may agree less. On whether a dopant can turn positive, negative, both or neither anywhere in the gap, they agree for 14 of the 14 whose stable charges both give. DD-RSH-CAM has too few of those levels to be compared."]}, "run_times": {"this_property": ["Our DFT code, r²SCAN single point (7 atoms, 121 k-points): 4 s on 4 vCPUs (AMD EPYC).", "Our DFT code, HSE06 single point with band energies (7 atoms, 121 k-points, bands at 3 k-points): 31 s on 16 vCPUs (AMD EPYC).", "Our DFT code, r²SCAN single point with band energies (7 atoms, 432 k-points, bands at 4 k-points): 5 s on 4 vCPUs (AMD EPYC).", "Our DFT code, r²SCAN DFPT Γ-point phonons, permittivity and Born charges with their ground state (7 atoms, 256 k-points, further k-points of its own for the field's response): 15 s on 16 vCPUs (AMD EPYC).", "pydefect, finite-size charge corrections, 36 runs: 1 to 3 s each on 4 vCPUs, summing to 73 s.", "Its runs, timed or not, include those on the perfect crystal, and the semilocal search for the defect's structures."]}}